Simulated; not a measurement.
{"material": "amorphous SiO₂/largely crystalline HfO₂ with an oxide layer of 75% Mg and 25% Ga", "family": "dipole layers between amorphous silica and largely crystalline hafnia", "design": {"dopant": "Ga", "codopant": "Mg", "share": 75}, "added_cations_1e14_per_cm2": {"Ga": 1.81, "Mg": 5.44}, "method": "Learned potentials made this structure. NEP89 quenched the two films, and PET-MAD relaxed them, and then, with every mass set to 25 u, melted the middle of the stack at 5000 K, held it at 3200 K for 4.5 ps, cooled it to 1400 K in 9 ps and then to 100 K, and relaxed it. r²SCAN at 500 eV (PAW, Γ point, dipole correction) then relaxed it for up to 12 steps, towards 0.12 eV/Å. Atoms tagged 0 stayed where the potentials put them, and those tagged 2 moved as one body. The undoped stacks' and crystalline oxides' values were calculated beforehand in the DFT code, with the same PAW files. A threshold shift is the vacuum step of a blank, which is the same stack with a layer of HfO₂, less this stack's.", "check_against_measurements": "This method missed its check: for six elements, differences between mean shifts were 0.32 V off, where 0.25 was allowed and predicting no change gives 0.44. That supports a large change's direction, and not its size. The other quantities are unchecked. No measured shift was compared for Ga.", "limits": "There is no silicon channel, gate metal or fixed charge, and the layer was put at the interface by hand. The potentials have no explicit long-range electrostatics. PET-MAD's energies favour large dipoles more than r²SCAN's do, so it probably exaggerates differences between layers. The slab's free faces can set its gap. The melt's height is fixed by an assumed volume for each oxide, which the added thickness mostly repeats.", "note": "This is one small glass. Its step scatters from glass to glass by 0.6 to 1.2 V, depending on the layer, so only the mean of many is a prediction. A state's shares are as the DFT code divides it among the atoms, and another division would give other shares.", "zero_of_the_shifts": "The blank only adds HfO₂ to HfO₂, which should shift nothing, yet its vacuum step lies 0.26 ± 0.05 V from that of the stack with no layer, for an unknown cause. So the zero of these shifts is unsure by about that much, and those from the blank were mostly more negative than the measured ones. This layer's mean shift is negative from the blank and positive from the stack with no layer, so the calculation doesn't show which way it moves a threshold.", "threshold_shift_of_all_cells_V": {"mean": -0.257, "standard_error": 0.077, "cells": 128, "mean_from_the_stack_with_no_layer": 0.007}, "r2SCAN": {"vacuum_step_hafnia_less_silica_eV": -0.984, "slab_gap_eV": 3.546, "highest_filled_state_shares": {"Si": 0.02, "O": 0.96, "Hf": 0.0, "Mg": 0.02, "Ga": 0.0}, "lowest_empty_state_shares": {"Si": 0.02, "O": 0.45, "Hf": 0.49, "Mg": 0.02, "Ga": 0.02}, "threshold_shift_V": -0.882, "largest_force_left_eV_per_angstrom": 0.053, "dopants": {"Ga": {"effective_coordination_number": 3.89, "oxygen_bond_angstrom": 1.864, "share_of_its_oxygens_on_Si": 0.38, "share_of_its_oxygens_on_Hf": 0.75}, "Mg": {"effective_coordination_number": 4.3, "oxygen_bond_angstrom": 2.032, "share_of_its_oxygens_on_Si": 0.73, "share_of_its_oxygens_on_Hf": 0.5}}, "Si_O_Si_bridges": 40, "oxygens_on_one_Si": 17, "O_O_bonds": 0}, "structure_from_the_learned_potentials": {"cell_angstrom": [10.5, 10.5, 28.0], "elements": "Si O O O O Si O Si O O O O O O O O Si O O O O Si Si O Si Si Si Si O O O O O O O O O Si O O O Si Si O O O Si O Si Si Si Si O O Si O O O O O O O Si Si O O Si Si O Si O O O O O O O Hf O O O O O O Hf Hf Hf Hf Hf Hf Hf O O Hf Hf Hf Hf Hf Hf Hf Hf Hf Hf O O O O O Hf O O O Hf O O Hf O O O O O O O O O O O O O Hf O O Hf O O O O O Hf O O O O O Mg Mg O Mg O Ga Mg O Ga O O O O Mg O O Mg", "tags": "00000110011001011111111110001000100000011011111001110100100101001111111022111212111212111222212111111221221221112122111222122212221122221112211211111111111111111", "positions_angstrom": [[9.438, 1.567, 7.3], [3.667, 6.087, 7.46], [10.252, 8.343, 5.68], [7.912, 2.169, 7.453], [0.241, 3.894, 8.581], [0.969, 7.721, 14.397], [8.294, 8.562, 14.219], [0.986, 3.529, 7.208], [6.335, 0.138, 7.214], [6.046, 3.865, 14.023], [5.38, 8.617, 14.035], [3.45, 8.221, 8.983], [4.907, 9.695, 5.323], [1.235, 2.191, 10.798], [9.073, 8.654, 8.179], [8.174, 3.912, 9.582], [0.481, 2.793, 12.151], [10.217, 0.121, 11.038], [1.017, 6.959, 12.945], [9.15, 5.243, 13.742], [3.724, 6.909, 13.344], [6.234, 7.261, 10.781], [8.853, 0.952, 11.557], [6.73, 3.876, 16.664], [9.638, 4.685, 9.499], [6.342, 1.71, 7.57], [2.511, 9.424, 8.393], [1.383, 8.343, 5.883], [0.79, 9.257, 14.075], [2.467, 2.821, 7.33], [5.47, 8.047, 7.263], [5.261, 2.635, 6.754], [7.941, 1.346, 10.32], [9.355, 0.16, 6.519], [1.267, 4.969, 6.534], [10.402, 2.577, 6.444], [9.43, 6.233, 8.92], [3.481, 10.419, 5.734], [10.253, 1.352, 8.694], [1.806, 10.316, 9.562], [5.376, 6.572, 9.53], [2.72, 5.62, 6.213], [3.364, 6.481, 14.919], [10.277, 4.705, 10.971], [5.998, 2.241, 9.073], [5.144, 8.284, 11.44], [10.49, 1.531, 14.678], [7.583, 8.795, 5.934], [6.082, 9.27, 6.399], [7.124, 2.767, 10.129], [4.254, 8.401, 12.786], [9.045, 7.703, 9.511], [2.229, 6.995, 5.449], [9.398, 2.377, 12.132], [9.071, 9.065, 6.59], [2.196, 9.582, 5.164], [9.403, 0.38, 14.819], [1.453, 8.596, 7.489], [3.56, 4.339, 5.546], [7.498, 7.901, 10.002], [3.37, 10.364, 7.375], [9.991, 7.875, 10.835], [4.518, 7.212, 8.272], [3.714, 2.834, 6.233], [8.071, 0.051, 12.596], [4.443, 2.036, 12.98], [8.114, 10.175, 14.183], [5.186, 3.391, 12.593], [1.051, 4.012, 13.033], [0.668, 0.923, 9.933], [6.42, 3.219, 11.495], [3.457, 1.497, 5.304], [0.273, 9.785, 20.809], [3.777, 2.011, 21.017], [7.142, 6.386, 15.366], [6.831, 0.288, 14.924], [4.424, 8.467, 16.904], [7.276, 0.538, 22.398], [5.503, 3.295, 19.246], [7.272, 9.784, 20.811], [0.941, 1.536, 13.283], [5.314, 5.711, 18.504], [1.995, 3.411, 19.172], [5.524, 6.945, 22.829], [7.107, 4.346, 18.595], [3.775, 0.537, 22.397], [7.298, 9.745, 18.626], [9.005, 7.109, 16.875], [5.876, 7.021, 17.157], [2.024, 8.376, 21.294], [9.025, 3.129, 21.313], [9.022, 4.503, 22.783], [2.025, 1.688, 22.833], [7.818, 4.384, 14.964], [5.524, 8.375, 21.293], [10.419, 10.078, 18.692], [2.052, 2.091, 17.37], [5.224, 10.057, 15.771], [0.314, 4.716, 14.986], [3.766, 4.487, 18.707], [3.976, 9.573, 18.646], [7.273, 5.795, 22.408], [3.774, 5.796, 22.408], [5.622, 8.422, 19.182], [9.023, 6.944, 22.829], [5.523, 9.75, 22.76], [7.327, 8.545, 16.942], [2.022, 4.503, 22.782], [5.525, 3.127, 21.314], [2.915, 0.241, 17.477], [3.721, 3.283, 17.073], [0.754, 1.306, 18.58], [0.274, 5.794, 22.407], [2.388, 7.738, 15.36], [3.772, 4.535, 20.828], [0.275, 0.538, 22.397], [8.971, 8.574, 19.162], [8.997, 3.634, 19.074], [3.597, 0.117, 14.969], [0.273, 4.536, 20.827], [5.524, 4.503, 22.782], [7.274, 4.537, 20.827], [2.146, 8.632, 19.159], [0.274, 2.014, 21.018], [9.027, 9.748, 22.762], [2.023, 6.944, 22.827], [4.589, 5.984, 15.816], [3.774, 7.259, 21.012], [0.273, 7.258, 21.01], [9.024, 8.374, 21.294], [7.637, 6.248, 18.057], [1.125, 1.228, 15.777], [2.026, 3.127, 21.314], [9.025, 1.687, 22.835], [7.274, 7.258, 21.011], [7.276, 2.013, 21.019], [8.733, 0.487, 18.243], [5.608, 0.158, 17.769], [0.242, 4.485, 18.557], [5.527, 1.688, 22.836], [2.025, 9.75, 22.762], [2.391, 5.873, 18.181], [10.364, 6.438, 18.268], [3.769, 9.784, 20.809], [4.963, 3.901, 15.714], [3.064, 0.796, 13.233], [0.023, 6.836, 15.372], [9.807, 6.188, 12.115], [9.684, 2.939, 14.852], [6.925, 7.424, 13.802], [2.531, 5.277, 12.637], [3.024, 9.392, 12.484], [1.441, 7.402, 17.983], [9.216, 5.039, 16.406], [4.168, 4.522, 12.142], [0.463, 8.826, 17.117], [6.918, 6.594, 12.142], [1.92, 9.871, 15.803], [2.363, 5.235, 14.738], [0.921, 3.783, 16.776], [0.843, 8.924, 11.992]]}, "structure_after_r2SCAN": {"cell_angstrom": [10.5, 10.5, 28.0], "elements": "Si O O O O Si O Si O O O O O O O O Si O O O O Si Si O Si Si Si Si O O O O O O O O O Si O O O Si Si O O O Si O Si Si Si Si O O Si O O O O O O O Si Si O O Si Si O Si O O O O O O O Hf O O O O O O Hf Hf Hf Hf Hf Hf Hf O O Hf Hf Hf Hf Hf Hf Hf Hf Hf Hf O O O O O Hf O O O Hf O O Hf O O O O O O O O O O O O O Hf O O Hf O O O O O Hf O O O O O Mg Mg O Mg O Ga Mg O Ga O O O O Mg O O Mg", "tags": "00000110011001011111111110001000100000011011111001110100100101001111111022111212111212111222212111111221221221112122111222122212221122221112211211111111111111111", "positions_angstrom": [[9.438, 1.567, 7.3], [3.667, 6.087, 7.46], [10.252, 8.343, 5.68], [7.912, 2.169, 7.453], [0.241, 3.894, 8.581], [0.972, 7.825, 14.257], [8.239, 8.746, 14.046], [0.986, 3.529, 7.208], [6.335, 0.138, 7.214], [6.122, 4.048, 13.847], [5.347, 8.823, 13.866], [3.45, 8.221, 8.983], [4.907, 9.695, 5.323], [1.236, 2.265, 10.72], [9.073, 8.654, 8.179], [8.142, 3.961, 9.476], [0.396, 3.061, 11.952], [10.21, 0.18, 11.036], [1.075, 7.03, 12.831], [9.216, 5.392, 13.612], [3.721, 7.1, 13.19], [6.206, 7.307, 10.752], [8.835, 1.041, 11.485], [6.757, 3.982, 16.45], [9.608, 4.675, 9.44], [6.342, 1.71, 7.57], [2.511, 9.424, 8.393], [1.383, 8.343, 5.883], [0.762, 9.344, 13.886], [2.467, 2.821, 7.33], [5.47, 8.047, 7.263], [5.261, 2.635, 6.754], [7.995, 1.406, 10.184], [9.355, 0.16, 6.519], [1.267, 4.969, 6.534], [10.402, 2.577, 6.444], [9.43, 6.233, 8.92], [3.481, 10.419, 5.734], [10.253, 1.352, 8.694], [1.791, 10.328, 9.548], [5.38, 6.573, 9.51], [2.72, 5.62, 6.213], [3.421, 6.658, 14.772], [10.264, 4.587, 10.936], [5.969, 2.236, 9.058], [5.168, 8.438, 11.294], [10.463, 1.687, 14.527], [7.583, 8.795, 5.934], [6.082, 9.27, 6.399], [7.131, 2.794, 10.048], [4.235, 8.594, 12.613], [9.042, 7.712, 9.497], [2.229, 6.995, 5.449], [9.36, 2.475, 12.038], [9.071, 9.065, 6.59], [2.196, 9.582, 5.164], [9.35, 0.552, 14.594], [1.453, 8.596, 7.489], [3.56, 4.339, 5.546], [7.511, 7.888, 9.989], [3.37, 10.364, 7.375], [10.033, 7.895, 10.772], [4.518, 7.212, 8.272], [3.714, 2.834, 6.233], [7.901, 0.233, 12.468], [4.414, 2.265, 12.879], [8.015, 10.345, 14.051], [5.239, 3.569, 12.463], [1.098, 4.185, 12.894], [0.672, 0.957, 9.928], [6.472, 3.283, 11.406], [3.457, 1.497, 5.304], [0.306, 9.889, 20.521], [3.81, 2.115, 20.729], [7.23, 6.545, 15.262], [6.767, 0.458, 14.85], [4.5, 8.674, 16.652], [7.309, 0.643, 22.11], [5.526, 3.402, 18.974], [7.304, 9.889, 20.523], [0.932, 1.758, 13.177], [5.399, 5.822, 18.282], [1.988, 3.564, 18.867], [5.556, 7.05, 22.541], [7.133, 4.462, 18.353], [3.808, 0.641, 22.109], [7.403, 9.986, 18.364], [9.08, 7.301, 16.824], [5.95, 7.234, 17.018], [2.057, 8.48, 21.006], [9.058, 3.233, 21.025], [9.055, 4.607, 22.495], [2.058, 1.793, 22.545], [7.886, 4.543, 14.833], [5.557, 8.48, 21.005], [10.58, 10.179, 18.453], [2.171, 2.203, 17.149], [5.018, 10.339, 15.547], [0.389, 4.851, 14.832], [3.808, 4.639, 18.432], [4.042, 9.808, 18.385], [7.306, 5.899, 22.12], [3.806, 5.9, 22.12], [5.651, 8.575, 18.891], [9.056, 7.049, 22.541], [5.556, 9.854, 22.472], [7.453, 8.707, 16.78], [2.055, 4.607, 22.494], [5.558, 3.232, 21.026], [3.322, 0.466, 16.902], [3.79, 3.397, 16.816], [1.481, 1.031, 18.559], [0.306, 5.899, 22.119], [2.39, 7.868, 15.231], [3.805, 4.64, 20.54], [0.308, 0.643, 22.109], [9.076, 8.672, 18.849], [9.02, 3.692, 18.826], [3.467, 0.165, 14.484], [0.306, 4.641, 20.539], [5.557, 4.608, 22.494], [7.307, 4.642, 20.539], [2.236, 8.752, 18.845], [0.307, 2.118, 20.73], [9.06, 9.852, 22.474], [2.056, 7.049, 22.539], [4.693, 6.199, 15.614], [3.807, 7.363, 20.724], [0.306, 7.363, 20.722], [9.057, 8.478, 21.006], [7.71, 6.384, 17.918], [1.007, 1.309, 15.718], [2.059, 3.232, 21.026], [9.058, 1.792, 22.547], [7.307, 7.362, 20.723], [7.309, 2.117, 20.731], [8.941, 0.684, 18.102], [5.721, 0.356, 17.644], [0.192, 4.604, 18.249], [5.56, 1.792, 22.548], [2.058, 9.854, 22.474], [2.618, 6.062, 17.734], [10.556, 6.579, 18.083], [3.802, 9.888, 20.521], [5.003, 4.109, 15.486], [2.976, 1.032, 12.867], [0.045, 6.947, 15.242], [9.916, 6.237, 12.016], [9.684, 3.108, 14.722], [6.884, 7.584, 13.722], [2.627, 5.405, 12.53], [2.974, 9.508, 12.173], [1.601, 7.537, 17.61], [9.317, 5.144, 16.342], [4.271, 4.722, 11.953], [0.538, 8.97, 16.852], [6.808, 6.648, 12.129], [1.883, 10.036, 15.479], [2.464, 5.37, 14.604], [0.994, 3.839, 16.541], [0.907, 9.003, 11.857]]}, "run_times": ["melt and quench of 2 cells with the learned potential PET-MAD, 64 runs (161 atoms): 2,047 to 5,762 s each on 4 vCPUs (AMD EPYC, Intel Xeon).", "r²SCAN relaxation, 128 runs (161 atoms): 95 to 1,109 s each on 16 vCPUs (AMD EPYC, Intel Xeon).", "HSE06 single point, 4 runs (161 atoms): 437 to 727 s each on 16 vCPUs (AMD EPYC, Intel Xeon)."]}